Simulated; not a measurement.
{"formula": "K4LiPa3Se8", "space_group": "R-3m", "property": "relaxed structure and formation energy", "method": {"name": "r²SCAN+rVV10", "program": "dft", "known_error": "On compounds of Pa to Cm in our tests, with or without rVV10, it missed over 50 measured formation enthalpies by 0.07 to 0.08 eV per atom and 147 volumes by 2.2% on average. Its competing phases and elements may have used any of our builds. Put on one zero, their energies agreed within 0.13 meV per atom in nine of ten, but about one magnetic run in fifty ended in another state."}, "notes": ["A learned potential took the relaxation's first steps, and DFT finished it. No distortion of lower symmetry was looked for, except any that an order of spins or orbitals brings, so the crystal may be unstable against one.", "The values with spin–orbit coupling rest on a further run, with no atom moved and the spins started along c. All the others leave it out. With Pa to Cm we haven't tested the coupling's effect on the formation energy against measurement, and it can differ much between functionals and between programs.", "The hull is built from a list of measured and predicted phases of these elements, in the same method. Most of those were relaxed by a learned potential and then loosely by DFT, which in a few left the potential's cell as it was.", "In our tests the cohesive energies of Th to Cm missed by up to 1 eV per atom.", "The states at the Fermi level are averaged over about 0.1 eV.", "A label such as K1 counts that element's sites, in the structure's order.", "The formation energy is relative to bcc K, bcc Li, tetragonal Pa and trigonal Se.", "Our list of phases has no other structure of this formula, so none was compared.", "Few compounds of Pa have been made, so a missing competing phase is likelier than usual.", "A partly filled 5f shell has several states in r²SCAN, and a calculation can end in one that is up to 0.1 eV per atom above the lowest, with another gap and another ranking of the magnetic orders.", "The moments on protactinium are the spins alone, without the orbital moment, which opposes the spin and is usually as large or larger. The real moments on protactinium, and their order, may be quite different, or they may vanish.", "Protactinium has no stable isotope, so this crystal is radioactive.", "r²SCAN puts the filled 5f levels of protactinium too high and the empty ones too low, which can close a gap, and then makes its magnetic order unreliable.", "r²SCAN+rVV10 can give a metal moments that are too large, or that the real one lacks, and can choose the wrong order."], "caution": "Some of these results are doubtful; see the notes after them.", "values": {"formation_energy_eV_per_atom": -1.593, "energy_above_hull_meV_per_atom": 34, "cohesive_energy_eV_per_atom": 4.56, "band_gap_eV": 0.0, "states_at_fermi_level_per_eV_per_atom": 0.41, "unenhanced_sommerfeld_coefficient_mJ_per_K2_per_mol_of_atoms": 0.97, "density_g_per_cm3": 5.33, "volume_Å3_per_atom": 28.99, "magnetic_order": "ferromagnetic", "kind_of_order_is_decided_in_this_method": false, "net_moment_μB_per_formula_unit": 4.0, "formation_energy_with_spin_orbit_eV_per_atom": -1.591, "band_gap_with_spin_orbit_eV": 0.0, "states_at_fermi_level_with_spin_orbit_per_eV_per_atom": 0.48, "dimensions_of_bonding": 3, "is_polar": false, "nearest_neighbours_Å": {"Pa–Se": 2.88, "Li–Se": 2.92, "K–Se": 3.26}, "neighbours": {"K1": "6 Se at 3.26 Å [KSe₆ octahedron, angles 79 to 101°]", "K2": "6 Se (2 at 3.26 and 4 at 3.30 Å) [KSe₆ octahedron, angles 80 to 100°]", "Li": "6 Se at 2.92 Å [LiSe₆ octahedron, angles 87 to 93°]", "Pa": "6 Se (4 at 2.88 and 2 at 2.92 Å) [PaSe₆ octahedron]", "Se1": "3 Pa at 2.92 Å and 3 K at 3.26 Å", "Se2": "2 Pa at 2.88 Å, 1 Li at 2.92 Å and 3 K (1 at 3.26 and 2 at 3.30 Å)"}, "lowest_mixture_of_other_formulas": [{"formula": "K2PaSe3", "space_group": "C2/m", "share_of_atoms": 0.75, "formation_energy_eV_per_atom": -1.662, "structure_is_from": "Alexandria"}, {"formula": "Pa2Se3", "space_group": "Pnma", "share_of_atoms": 0.156, "formation_energy_eV_per_atom": -1.588, "structure_is_by_analogy": true}, {"formula": "Li2Se", "space_group": "Fm-3m", "share_of_atoms": 0.094, "formation_energy_eV_per_atom": -1.42, "structure_is_from": "the Materials Project"}], "energy_above_that_mixture_meV_per_atom": 34}, "structure": {"cell": {"a": 8.394, "c": 22.807}, "sites": [["K", "3a", 0, 0, 0], ["K", "9e", 0.5, 0, 0], ["Li", "3b", 0, 0, 0.5], ["Pa", "9d", 0.5, 0, 0.5], ["Se", "6c", 0, 0, 0.238], ["Se", "18h", 0.1643, 0.8357, 0.0973]], "relaxed_in": "r²SCAN+rVV10", "before_relaxation": {"source": "a calculated one from the Alexandria database", "space_group": "R-3m", "cell": {"a": 8.435, "c": 23.124}, "sites": [["K", "3a", 0, 0, 0], ["K", "9e", 0.5, 0, 0], ["Li", "3b", 0, 0, 0.5], ["Pa", "9d", 0.5, 0, 0.5], ["Se", "6c", 0, 0, 0.2366], ["Se", "18h", 0.1638, 0.8362, 0.0987]]}}, "notes_on_the_results": {"notes": ["Through its 6 Se, Li shares edges with 6 Pa. Through its 6 Se, Pa shares edges with 2 Li and 4 Pa. That count leaves out K.", "The magnetic order is undecided, since the lowest states are too close to rank with confidence."]}, "run_times": {"relaxation_and_ground_state": ["The learned potential PET-MAD, first guess at the structure, which DFT may not use (16 atoms): 10 s on 4 vCPUs (AMD EPYC).", "r²SCAN+rVV10 single point, 2 runs (16 atoms): 23 s (108 k-points, light settings) and 37 s (25 k-points, spin-polarised) on 4 vCPUs (Intel Xeon).", "r²SCAN+rVV10 single point, 11 runs (spin-polarised): from 14 s (16 atoms, 128 k-points, light settings) to 7.3 min (32 atoms, 256 k-points) on 16 vCPUs (Intel Xeon), summing to 17 min.", "r²SCAN+rVV10 relaxation, 2 runs (spin-polarised, 5 steps): 34 s (16 atoms, 108 k-points) and 2.5 min (32 atoms, 24 k-points) on 16 vCPUs (Intel Xeon).", "r²SCAN+rVV10 single point with band energies, 2 runs (16 atoms, 8×8×8 k-mesh, spin-polarised): 62 s (bands at 19 k-points) and 69 s (bands at 65 k-points) on 16 vCPUs (Intel Xeon).", "r²SCAN+rVV10 single point with density of states (16 atoms, 50 k-points, 400-point k-mesh for the density of states, spin-polarised): 30 s on 16 vCPUs (Intel Xeon).", "r²SCAN+rVV10+SOC single point with density of states (16 atoms, 50 k-points, 400-point k-mesh for the density of states): 96 s on 16 vCPUs (Intel Xeon).", "Together these used 6.5 vCPU-hours."]}}